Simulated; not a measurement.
{"reaction": "BrF3 → BrF2 + F", "what": "Loss of F from bromine trifluoride as a radical, in the gas", "about": "Each species is calculated as one uncharged molecule in vacuum, in its lowest form found, whatever its form in a real solid, liquid or vapour. Molecules are chosen to fill series, and some have never been made.", "series": ["Loss of F from MF3 as a radical, in the gas"], "method": {"program": "The DFT code, in Gaussian basis sets, with all electrons and scalar relativity (X2C).", "structures": "Shapes, conformers and spins were searched with the learned potential OrbMol-v2. The lowest few of each spin were then relaxed in PBE0-D3(BJ), which also gave the harmonic vibrations. That used x2c-TZVPPall on C and H, and the energies' basis on other atoms.", "energies": "Single points on those structures, each with a search for lower electronic states, in x2c-TZVPPall (quadruple zeta from K on) with added diffuse functions, and with no counterpoise correction. Open shells are unrestricted, and so is a singlet where that lowers it. Each species has the spin that is lowest in ωB97M-V, which is the main method. ωB97M(2) is a double hybrid.", "CCSD(T)": "On restricted Hartree–Fock orbitals, in x2c-TZVPPall, plus MP2's change on going to x2c-QZVPPall with added diffuse functions. Hf to Hg instead have cc-pwCVTZ-PP and cc-pwCVQZ-PP, with core potentials. The valence is correlated, with any shells just under it, and the rest is frozen. It isn't extrapolated to a complete basis.", "thermal_terms": "An ideal gas at 1 bar, of rigid rotors with PBE0-D3(BJ)'s unscaled harmonic vibrations. The entropy of modes under about 100 cm⁻¹ is damped by Grimme's formula. Only one conformer counts, so entropies and free energies of floppy molecules are rough. All the methods share these terms, and the spin–orbit shift.", "charges_and_bond_orders": "Intrinsic charges and spin populations come from the DFT code's own form of intrinsic atomic orbitals, and bond orders are Wiberg–Mayer indices in similar orbitals.", "spin_orbit_coupling": "Only degenerate radicals' first-order lowering is counted, from their PBE0 orbitals, or for a free atom from the DFT code's built-in PBE atom."}, "check_against_measurements": "This reaction counts as unchecked, as the check had too few cases like it. On 36 measured main-group bond enthalpies (nearly all to H, halogens or alkyls, and none of them to Ga or In), ωB97M-V is off by a mean of 10 kJ/mol (3.1%), and passes the marks that were set beforehand.", "check_of_the_search": "Of 139 random reactions that were searched again, with 2.5 times the effort and other random starts, 0 of 263 species and 2 of 32 saddles came out over 4 kJ/mol lower. The largest fall in a barrier was 41 kJ/mol (13%). The reaction enthalpies moved by a mean of 0.1 kJ/mol (0.04%). That leaves out 1 whose repeat hadn't ended.", "products_less_reactants": {"enthalpy_at_298_K_kJ_per_mol": {"ωB97M-V": 234.7, "PBE0-D3(BJ)": 226.2, "r²SCAN-D4": 233.5, "ωB97M(2)": 232.7, "CCSD(T)": 228.2}, "agreement": "The 5 values agree on its sign. They span 8 kJ/mol, or 4% of ωB97M-V's.", "its_parts_kJ_per_mol": {"ωB97M-V electronic energy": 240.6, "spin–orbit shift": -1.7, "PBE0-D3(BJ) zero-point energy": -8.7, "heating to 298 K": 4.4}, "PBE0-D3(BJ)_entropy_at_298_K_J_per_mol_K": 140, "ωB97M-V_Gibbs_energy_at_1_bar_kJ_per_mol": {"298 K": 193, "500 K": 164, "700 K": 136}, "D3(BJ)_dispersion's_part_of_PBE0's_value_kJ_per_mol": 1.7}, "the_broken_bond_in_PBE0-D3(BJ)": {"ligand": "F", "distances_Å": {"Br–F": 1.81}, "bond_order": 0.57, "relaxed_force_constant_N_per_m": 323, "ligand's_intrinsic_charge_e": -0.54, "ligand's_Bader_charge_e": -0.57, "electronic_energy_to_part_the_unrelaxed_fragments_kJ_per_mol": 322, "their_relaxation_afterwards_kJ_per_mol": {"the rest": -90, "the ligand": 0}}, "ceilings_on_the_rate": {"method": "A rough ceiling, as no path was searched: the equilibrium constant, times the rate at which the two products would rejoin if every collision of hard spheres 5 Å across did so, and at most kT/h. A barrier to rejoining, a change of spin or the need to line up makes the real rate lower, perhaps by powers of ten. It's the forward rate alone, in the high-pressure limit, so a small molecule at a reactor's pressure can be far slower, and a surface far faster. The rates aren't checked against measurements, and an error of 10 kJ/mol changes one 8-fold at 300 °C. The methods share their entropies, whose error can be tenfold too, and isn't in the spread.", "200 °C": {"log10_of_the_rate_per_s": {"ωB97M-V": -8.6, "PBE0-D3(BJ)": -7.7, "r²SCAN-D4": -8.5, "ωB97M(2)": -8.4, "CCSD(T)": -7.9}, "spread_across_methods_in_powers_of_ten": 0.9, "in_ωB97M-V": {"set_by": "the products' parting", "ΔH_kJ_per_mol": 235, "log10_of_the_prefactor_of_exp(−ΔH/RT)_per_s": 17.4}}, "300 °C": {"log10_of_the_rate_per_s": {"ωB97M-V": -4.1, "PBE0-D3(BJ)": -3.3, "r²SCAN-D4": -4.0, "ωB97M(2)": -3.9, "CCSD(T)": -3.5}, "spread_across_methods_in_powers_of_ten": 0.8, "in_ωB97M-V": {"set_by": "the products' parting", "ΔH_kJ_per_mol": 235, "log10_of_the_prefactor_of_exp(−ΔH/RT)_per_s": 17.4}}, "400 °C": {"log10_of_the_rate_per_s": {"ωB97M-V": -1.0, "PBE0-D3(BJ)": -0.3, "r²SCAN-D4": -0.9, "ωB97M(2)": -0.8, "CCSD(T)": -0.5}, "spread_across_methods_in_powers_of_ten": 0.7, "in_ωB97M-V": {"set_by": "the products' parting", "ΔH_kJ_per_mol": 235, "log10_of_the_prefactor_of_exp(−ΔH/RT)_per_s": 17.3}}}, "species": [{"species": "BrF3", "name": "bromine trifluoride", "formula": "BrF3", "spin": "singlet", "starts_relaxed": {"by the learned potential": 16, "by DFT, until clearly higher": 3}, "in_PBE0-D3(BJ)": {"bonds_to_the_centre": [{"ligand": "F", "count": 2, "distances_Å": {"Br–F": 1.81}, "bond_order": 0.57, "relaxed_force_constant_N_per_m": 323, "ligand's_intrinsic_charge_e": -0.54}, {"ligand": "F", "count": 1, "distances_Å": {"Br–F": 1.72}, "bond_order": 0.76, "relaxed_force_constant_N_per_m": 434, "ligand's_intrinsic_charge_e": -0.39}], "angles_degrees": {"F–Br–F": [86, 173]}, "centre's_charge_e": {"intrinsic": 1.46, "Bader": 1.61}, "dipole_moment_D": 1.29, "highest_filled_level_eV": -9.41, "orbital_gap_eV": 5.46, "zero_point_energy_kJ_per_mol": 16.3, "entropy_at_298_K_J_per_mol_K": 295, "strongest_harmonic_infrared_bands_[cm⁻¹,km/mol]": [[238, 14], [251, 14], [355, 4], [620, 338], [704, 39]], "atoms_Å": "Br 0.000 0.000 0.000; F 0.231 -1.432 -1.082; F -0.208 1.560 0.893; F 0.188 0.961 -1.414"}}, {"species": "BrF2", "name": "bromine difluoride", "formula": "BrF2", "spin": "doublet", "⟨S²⟩_in_ωB97M-V": 0.755, "starts_relaxed": {"by the learned potential": 8, "by DFT, until clearly higher": 3}, "in_PBE0-D3(BJ)": {"bonds_to_the_centre": [{"ligand": "F", "count": 2, "distances_Å": {"Br–F": 1.825}, "bond_order": 0.69, "relaxed_force_constant_N_per_m": 285, "ligand's_intrinsic_charge_e": -0.47}], "angles_degrees": {"F–Br–F": [157]}, "centre's_charge_e": {"intrinsic": 0.93, "Bader": 1.03}, "centre's_intrinsic_spin_population": 0.63, "dipole_moment_D": 0.78, "highest_filled_level_eV": -9.16, "orbital_gap_eV": 3.02, "zero_point_energy_kJ_per_mol": 7.7, "entropy_at_298_K_J_per_mol_K": 277, "strongest_harmonic_infrared_bands_[cm⁻¹,km/mol]": [[159, 7], [553, 200], [574, 2]], "atoms_Å": "Br 0.000 0.000 0.000; F -1.296 0.205 1.268; F 1.477 -0.717 -0.798"}}, {"species": "F", "name": "fluorine atom", "formula": "F", "smiles": "[F]", "spin": "doublet", "⟨S²⟩_in_ωB97M-V": 0.752}], "run_times": ["search over shapes, conformers and spins, with the learned potential OrbMol-v2, 2 runs (3 to 4 atoms): 20 to 24 s each on 4 vCPUs (AMD EPYC).", "PBE0-D3(BJ) relaxations and vibrations, in the DFT code, 3 runs (1 to 4 atoms): 4 to 135 s each on 4 vCPUs (AMD EPYC).", "single points in four functionals, with PBE0's charges and bond orders, in the DFT code, 3 runs (1 to 4 atoms): 3 to 38 s each on 4 vCPUs (AMD EPYC).", "CCSD(T) in a triple-zeta basis, and MP2 in a quadruple-zeta one, in the DFT code (4 atoms): 17 s on 8 vCPUs (AMD EPYC).", "CCSD(T) in a triple-zeta basis, and MP2 in a quadruple-zeta one, in the DFT code, 2 runs (1 to 3 atoms): 4 to 28 s each on 4 vCPUs (AMD EPYC).", "PBE0-D3(BJ) single points of the two unrelaxed fragments, in the DFT code (3 atoms): 9 s on 4 vCPUs (AMD EPYC)."]}